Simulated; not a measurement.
{"material": "Nb₃Au on α-Ga₂O₃(11-20)", "family": "contacts to zinc oxide and gallium oxide", "design": {"semiconductor": "alpha-Ga2O3", "face": "(11-20)", "contact": "Nb3Au"}, "name": "Nb₃Au on α-Ga₂O₃(11-20)", "semiconductor": "alpha-Ga2O3", "semiconductor_face": "(11-20)", "contact": "Nb3Au", "contact_structure": "relaxed from COD 1510254", "contact_space_group": "Pm-3n", "spin": "none, so any magnetic order is left out", "terminating_element": null, "segregated_element": null, "method": "Periodic cells of alternating semiconductor and contact, each with two interfaces and its own orientation of the contact, which takes the strain. The learned potential PET-MAD chose each cell's endings and arrangement. Our DFT code then relaxed all but the semiconductor's middle in r²SCAN (PAW, 480 eV). A barrier joins r²SCAN's Fermi level to the bulk's HSE06 band edges through the electrostatic potential in that middle, with spin–orbit coupling in the valence edge. It and the interface energy are means of the cell's two interfaces. The interface energy is against the bulk semiconductor and the strained contact, whose strain energy is the learned potential's, at the chemical potentials given, which are in the middle of any range that is left free, and against the pure element for any added atoms. That with no reservoir has each cell at the potentials that favour it least, of those that the two crystals allow. A relaxation has settled once its forces are under 0.12 eV/Å and the next step promises under 0.03 eV, or once they are under 0.35 eV/Å and two steps have gained under 0.03 eV.", "check_against_measurements": {"summary": "This method failed its comparison with measurements on such contacts. Against published electron barriers of 28 contacts on ZnO and β-Ga₂O₃, it was 0.57 eV off (root mean square), and 0.28 eV too low on average. The difference between two contacts was 0.75 eV off, which is worse than the 0.25 eV of predicting none, as it makes barriers vary with the metal far more than measured ones do. Compounds and interface energies are unchecked. That comparison came before the search was made to favour stoichiometric faces, and a rerun of most of its cases was still worse than predicting none. The calculated gaps of ZnO and β-Ga₂O₃ are only 2.50 and 4.19 eV, against a measured 3.35 (as quoted in Allen's thesis, University of Canterbury, 2008) and 4.88 (as quoted by Mock et al., Physical Review B 96, 245205, 2017), so hole barriers are probably too low. So these values are this method's, and aren't known to be a real contact's.", "properties": {}}, "notes": ["every interface is clean and at 0 K; the search lets the outer 3 to 4 Å of each crystal mix, which for a reactive metal can take up most or all of the contact, as that may be only 11 Å thick", "the search is short and can miss the lowest arrangement, and the barriers have no image lowering or band bending", "the k-mesh is shifted to leave out the zone's centre, so states at a band's very edge aren't sampled; a negative barrier means that the Fermi level lies in the band, and its size is rough", "VASP supplied the band edges' small steps from the k-mesh to the true extrema, and the spin–orbit shift", "in choosing the cells, any more or less O than a stoichiometric face has was priced at whichever end of the semiconductor's range of chemical potentials favours it least"], "caution": "Some of these results are doubtful; see the notes after them.", "electron_barrier_eV": 0.58, "hole_barrier_eV": 4.05, "hse06_band_gap_eV": 4.62, "interface_energy_J_per_m2": -1.86, "interface_energy_with_no_reservoir_J_per_m2": 0.31, "values_are": "means over the cells", "cells_without_a_result": 0, "barrier_standard_error_eV": 0.27, "barrier_standard_error_is": "from the 0.27 eV by which such a contact's cells usually scatter", "chemical_potentials_against_the_elements_eV": {"Ga": -2.59, "O": -1.72, "Nb": -0.09, "Au": -0.26}, "cells": [{"contact_face": "(110)", "contact_strains_percent": [5.2, -4.5], "area_angstrom2": 38.7, "formula": "Au6Ga32Nb20O54", "electron_barrier_eV": 0.58, "hole_barrier_eV": 4.05, "interface_energy_J_per_m2": -1.86, "k_mesh": [6, 4, 1], "largest_force_eV_per_angstrom": 0.069, "relaxation_settled": true, "thickest_mixed_layer_angstrom": 0.0, "contact_atoms": 26, "contact_atoms_over_3.6_angstrom_from_the_semiconductors": 11, "structure_from_the_learned_potential": {"lattice_angstrom": [[5.325, 0.0, 0.0], [0.659, 7.264, 0.0], [2.24, 1.419, 33.183]], "species": ["Nb", "Nb", "Au", "Au", "Nb", "Nb", "Nb", "Nb", "O", "O", "O", "O", "O", "O", "Ga", "Ga", "Ga", "Ga", "O", "O", "O", "O", "O", "O", "Ga", "Ga", "Ga", "Ga", "O", "O", "O", "O", "O", "O", "Ga", "Ga", "Ga", "Ga", "O", "O", "O", "O", "O", "O", "Ga", "Ga", "Ga", "Ga", "O", "O", "O", "O", "O", "O", "Ga", "Ga", "Ga", "Ga", "O", "O", "O", "O", "O", "O", "Ga", "Ga", "Ga", "Ga", "O", "O", "O", "O", "O", "O", "Ga", "Ga", "Ga", "Ga", "O", "O", "O", "O", "O", "O", "Ga", "Ga", "Ga", "Ga", "O", "O", "O", "O", "O", "O", "Nb", "Nb", "Nb", "Nb", "Au", "Au", "Nb", "Nb", "Nb", "Nb", "Nb", "Nb", "Au", "Au", "Nb", "Nb", "Nb", "Nb"], "cartesian_positions_angstrom": [[2.449, 6.685, -13.825], [4.721, 1.419, -13.813], [5.065, 5.832, -12.967], [2.09, 2.252, -12.966], [5.03, 3.29, -11.797], [2.346, 4.837, -11.759], [0.447, 0.356, -11.391], [3.098, 0.455, -11.261], [3.807, 4.168, -10.486], [2.471, 6.414, -10.355], [0.223, 1.986, -10.262], [5.218, 6.818, -9.718], [2.873, 1.672, -9.678], [1.111, 4.347, -9.621], [4.618, 4.625, -8.82], [1.463, 2.612, -8.818], [1.668, 6.159, -8.66], [4.361, 1.143, -8.607], [0.897, 0.711, -7.987], [4.8, 2.926, -7.941], [3.218, 5.442, -7.815], [0.501, 5.441, -7.278], [2.145, 2.938, -7.055], [3.544, 0.705, -6.964], [4.35, 6.201, -6.242], [1.645, 1.059, -6.245], [1.968, 4.667, -6.222], [4.032, 2.599, -6.199], [3.869, 4.361, -5.494], [2.435, 6.533, -5.518], [5.507, 1.821, -5.268], [2.831, 1.83, -4.742], [1.196, 4.338, -4.519], [5.113, 6.551, -4.519], [1.357, 2.582, -3.738], [4.298, 1.05, -3.738], [4.627, 4.682, -3.738], [1.687, 6.214, -3.738], [0.873, 0.713, -2.982], [4.781, 2.919, -2.982], [3.157, 5.448, -2.76], [5.819, 5.448, -2.225], [3.536, 0.713, -2.003], [2.119, 2.919, -2.003], [4.349, 6.214, -1.246], [1.965, 4.682, -1.246], [1.635, 1.05, -1.246], [4.019, 2.582, -1.246], [3.865, 4.345, -0.489], [2.449, 6.551, -0.489], [5.49, 1.816, -0.267], [2.827, 1.816, 0.267], [1.203, 4.345, 0.489], [5.111, 6.551, 0.489], [1.357, 2.582, 1.246], [4.298, 1.05, 1.246], [4.627, 4.682, 1.246], [1.687, 6.214, 1.246], [0.873, 0.713, 2.003], [4.781, 2.919, 2.003], [3.157, 5.448, 2.225], [0.494, 5.448, 2.76], [3.536, 0.713, 2.982], [2.119, 2.919, 2.982], [4.349, 6.214, 3.738], [1.965, 4.682, 3.738], [1.635, 1.05, 3.738], [4.019, 2.582, 3.738], [3.867, 4.338, 4.509], [2.449, 6.558, 4.509], [5.489, 1.814, 4.77], [2.823, 1.814, 5.279], [1.214, 4.324, 5.494], [5.105, 6.568, 5.499], [4.661, 4.626, 6.195], [1.662, 6.27, 6.199], [4.285, 1.09, 6.259], [1.367, 2.544, 6.268], [4.778, 2.914, 7.085], [0.861, 0.715, 7.1], [3.165, 5.469, 7.188], [0.517, 5.432, 7.68], [3.514, 0.738, 8.003], [2.124, 2.894, 8.01], [4.39, 6.234, 8.531], [2.003, 4.672, 8.57], [4.055, 2.577, 8.87], [1.55, 1.047, 8.902], [4.036, 4.47, 9.481], [2.124, 6.453, 9.586], [5.46, 1.836, 10.011], [2.801, 1.821, 10.292], [4.612, 6.77, 10.378], [1.66, 4.146, 10.418], [3.174, 5.454, 11.216], [0.53, 5.515, 11.332], [4.11, 1.072, 11.744], [1.531, 2.599, 11.765], [4.347, 3.619, 12.87], [1.334, 0.053, 12.889], [4.64, 6.448, 13.809], [1.676, 4.493, 13.821], [2.836, 1.851, 14.544], [0.172, 1.835, 14.807], [4.349, 4.548, 15.619], [1.955, 6.39, 15.63], [1.661, 3.651, 16.575], [3.989, 0.016, 16.569], [4.277, 2.742, 17.509], [1.355, 0.93, 17.511], [3.151, 5.479, 18.345], [0.486, 5.444, 18.583]]}, "structure_relaxed_in_r2scan": {"lattice_angstrom": [[5.325, 0.0, 0.0], [0.659, 7.264, 0.0], [2.288, 1.465, 33.236]], "species": ["Nb", "Nb", "Au", "Au", "Nb", "Nb", "Nb", "Nb", "O", "O", "O", "O", "O", "O", "Ga", "Ga", "Ga", "Ga", "O", "O", "O", "O", "O", "O", "Ga", "Ga", "Ga", "Ga", "O", "O", "O", "O", "O", "O", "Ga", "Ga", "Ga", "Ga", "O", "O", "O", "O", "O", "O", "Ga", "Ga", "Ga", "Ga", "O", "O", "O", "O", "O", "O", "Ga", "Ga", "Ga", "Ga", "O", "O", "O", "O", "O", "O", "Ga", "Ga", "Ga", "Ga", "O", "O", "O", "O", "O", "O", "Ga", "Ga", "Ga", "Ga", "O", "O", "O", "O", "O", "O", "Ga", "Ga", "Ga", "Ga", "O", "O", "O", "O", "O", "O", "Nb", "Nb", "Nb", "Nb", "Au", "Au", "Nb", "Nb", "Nb", "Nb", "Nb", "Nb", "Au", "Au", "Nb", "Nb", "Nb", "Nb"], "cartesian_positions_angstrom": [[2.407, 6.607, -13.858], [4.679, 1.367, -13.827], [5.017, 5.791, -12.964], [2.014, 2.156, -13.034], [5.026, 3.271, -11.74], [2.348, 4.799, -11.713], [0.421, 0.308, -11.401], [3.048, 0.428, -11.248], [3.774, 4.114, -10.424], [2.458, 6.385, -10.335], [0.176, 1.921, -10.198], [5.189, 6.74, -9.612], [2.846, 1.629, -9.656], [1.1, 4.308, -9.625], [4.611, 4.663, -8.825], [1.447, 2.59, -8.816], [1.634, 6.16, -8.656], [4.358, 1.145, -8.616], [0.883, 0.703, -7.946], [4.787, 2.942, -7.925], [3.186, 5.437, -7.776], [0.493, 5.431, -7.242], [2.133, 2.925, -7.027], [3.546, 0.71, -6.939], [4.343, 6.201, -6.243], [1.646, 1.06, -6.24], [1.966, 4.666, -6.231], [4.034, 2.6, -6.21], [3.861, 4.356, -5.468], [2.438, 6.541, -5.485], [5.503, 1.822, -5.239], [2.833, 1.833, -4.714], [1.199, 4.342, -4.502], [5.111, 6.546, -4.499], [1.357, 2.582, -3.738], [4.298, 1.05, -3.738], [4.627, 4.682, -3.738], [1.687, 6.214, -3.738], [0.873, 0.713, -2.982], [4.781, 2.919, -2.982], [3.157, 5.448, -2.76], [5.819, 5.448, -2.225], [3.536, 0.713, -2.003], [2.119, 2.919, -2.003], [4.349, 6.214, -1.246], [1.965, 4.682, -1.246], [1.635, 1.05, -1.246], [4.019, 2.582, -1.246], [3.865, 4.345, -0.489], [2.449, 6.551, -0.489], [5.49, 1.816, -0.267], [2.827, 1.816, 0.267], [1.203, 4.345, 0.489], [5.111, 6.551, 0.489], [1.357, 2.582, 1.246], [4.298, 1.05, 1.246], [4.627, 4.682, 1.246], [1.687, 6.214, 1.246], [0.873, 0.713, 2.003], [4.781, 2.919, 2.003], [3.157, 5.448, 2.225], [0.494, 5.448, 2.76], [3.536, 0.713, 2.982], [2.119, 2.919, 2.982], [4.349, 6.214, 3.738], [1.965, 4.682, 3.738], [1.635, 1.05, 3.738], [4.019, 2.582, 3.738], [3.868, 4.342, 4.485], [2.446, 6.554, 4.484], [5.49, 1.817, 4.734], [2.826, 1.818, 5.253], [1.199, 4.32, 5.468], [5.114, 6.574, 5.468], [4.655, 4.63, 6.2], [1.658, 6.267, 6.199], [4.289, 1.086, 6.26], [1.364, 2.544, 6.263], [4.778, 2.908, 7.051], [0.872, 0.722, 7.056], [3.156, 5.45, 7.117], [0.493, 5.45, 7.682], [3.549, 0.745, 7.984], [2.104, 2.889, 7.985], [4.315, 6.227, 8.554], [1.996, 4.672, 8.554], [4.068, 2.568, 8.878], [1.581, 1.063, 8.884], [3.951, 4.423, 9.415], [2.353, 6.472, 9.426], [5.488, 1.82, 10.006], [2.826, 1.818, 10.272], [4.72, 6.713, 10.378], [1.6, 4.186, 10.382], [3.173, 5.442, 11.182], [0.515, 5.466, 11.492], [4.146, 1.032, 11.72], [1.512, 2.615, 11.721], [4.295, 3.605, 12.941], [1.388, 0.041, 12.94], [4.625, 6.454, 13.852], [1.698, 4.448, 13.867], [2.838, 1.827, 14.654], [0.174, 1.816, 14.786], [4.397, 4.558, 15.724], [1.931, 6.364, 15.716], [1.652, 3.641, 16.634], [4.01, 0.007, 16.613], [4.258, 2.721, 17.489], [1.411, 0.914, 17.504], [3.153, 5.474, 18.411], [0.49, 5.445, 18.627]]}}], "notes_on_the_results": {"notes": ["in cell 1 the two interfaces together hold much more O than the semiconductor's formula gives, as the search could add and remove atoms; a real contact with less O to draw on could have another barrier", "a negative interface energy may mean that the two crystals gain by reacting, or may come from where a free chemical potential was put in its range. The barrier is that of the arrangements found, and another search could give a different one", "the search could add or remove atoms at the chemical potentials given, as if from a reservoir, and the interface energy includes what that gained; had the two crystals been their only source, with pure elements left over, the same cells would give 0.31 J/m², or less if those elements reacted in turn"]}, "run_times": ["structure search with the learned potential PET-MAD (112 atoms): 682 s on 16 vCPUs (AMD EPYC).", "r²SCAN relaxation in our DFT code (112 atoms): 278 s on 16 vCPUs (Intel Xeon).", "r²SCAN single point in our DFT code (112 atoms): 676 s on 16 vCPUs (Intel Xeon)."]}